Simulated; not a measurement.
{"formula": "Mg6Sn2Ge", "space_group": "Immm", "property": "surface energy and band edges", "of": {"face": "(1 1 0)", "termination": "3 Mg, with Sn2Ge at 0.96 Å beneath it as cut"}, "method": {"name": "r²SCAN on a slab, with HSE06 for the band edges that are marked so", "program": "dft", "known_error": "In our tests on ten faces, ionisation energies were on average 0.4 eV off in HSE06 and 0.8 in r²SCAN, and up to 1.1 and 1.7 too low (MgO), and seven faces' affinities 0.3 and 0.4 eV off on average, and up to 0.9 and 1.2; the surface energy is untested."}, "notes": ["The cut breaks 7.0 Mg–Sn (2.90 Å) and 3.5 Mg–Ge (2.83 Å) bonds per nm², besides 15.8 Mg–Mg (3.16 to 3.44 Å) contacts, for the two new faces together.", "The slab is bare and stoichiometric. A learned potential (PET-OMat) chose its cut and starting positions, from which r²SCAN relaxed it, with its middle held. A reconstruction may have been missed.", "The remaining notes are on the crystal's structure and ground state.", "With spin–orbit coupling a gap in r²SCAN is usually too narrow, so it needn't be nearer the real one than the gap without."], "caution": "The crystal's structure or ground state is in some doubt; see the notes after the results.", "values": {"surface_energy_J_per_m2": 0.53, "ionisation_energy_eV": 3.22, "electron_affinity_eV": 2.9, "ionisation_energy_hse06_eV": 3.3, "electron_affinity_hse06_eV": 2.92, "gap_at_face_eV": 0.32, "tensile_surface_stress_averaged_over_directions_N_per_m": 0.4, "outer_atoms_move_out_from_slab_middle_A": {"Mg": -0.24}}, "structure": {"cell": {"a": 4.691, "b": 6.639, "c": 14.049}, "sites": [["Mg", "4g", 0, 0.2618, 0], ["Mg", "8l", 0, 0.2435, 0.3393], ["Sn", "4i", 0, 0, 0.1662], ["Ge", "2c", 0.5, 0.5, 0]], "relaxed_in": "r²SCAN", "starting_structure": "a calculated one from the Alexandria database", "slab": {"atoms": 45, "thickness_A": 19.2, "surface_cell": {"a": 8.12, "b": 8.12, "gamma": 119.9}}}, "ground_state": {"method": "r²SCAN", "program": "dft", "energy_above_hull_meV_per_atom": 9, "magnetic_order": "none"}, "notes_on_the_results": {"notes": ["The values leave out spin–orbit coupling, which takes the crystal's gap from 0.32 to 0.22 eV, and can move both band edges.", "The remaining notes are on the crystal's structure and ground state.", "In r²SCAN, a gap as narrow as this crystal's is often half the real one, or less."]}, "run_times": {"this_property": ["The learned potential PET-OMat, first guess at the structure, which DFT may not use (9 atoms): 8 s on 4 vCPUs (Intel Xeon).", "The learned potential PET-OMat, screening and relaxations of candidate slabs, 3 runs (at most 128 atoms): from 34 s (1 face) to 3.5 min (14 faces) on 16 vCPUs, summing to 5.0 min.", "r²SCAN relaxation in a fixed cell, 8 runs (cell with vacuum): from 18 s (18 atoms, 20 k-points, 4 steps) to 86 s (54 atoms, 10 k-points, 5 steps) on 16 vCPUs (Intel Xeon), summing to 4.9 min.", "r²SCAN single point, 8 runs: from 18 s (27 atoms, 16 k-points, cell with vacuum) to 69 s (54 atoms, 18 k-points, cell with vacuum) on 16 vCPUs (Intel Xeon), summing to 4.2 min.", "r²SCAN single point, 8 runs: from 16 s (9 atoms, 144 k-points) to 80 s (36 atoms, 8 k-points, cell with vacuum) on 4 vCPUs (Intel Xeon), summing to 4.5 min.", "r²SCAN single point with band energies, 4 runs (cell with vacuum): from 38 s (45 atoms, 16 k-points, bands at 13 k-points) to 1.9 min (54 atoms, 18 k-points, bands at 18 k-points) on 16 vCPUs (Intel Xeon), summing to 5.1 min.", "r²SCAN single point with band energies (9 atoms, 72 k-points, bands at 1 k-point): 8 s on 4 vCPUs (Intel Xeon).", "HSE06 single point with band energies (9 atoms, 72 k-points, bands at 2 k-points): 23 s on 16 vCPUs (AMD EPYC).", "HSE06 single point, 4 runs (cell with vacuum): from 40 s (18 atoms, 12 k-points) to 3.8 min (36 atoms, 8 k-points) on 16 vCPUs (Intel Xeon), summing to 7.8 min.", "Together these used 7.6 vCPU-hours.", "These runs were for 4 cuts of its faces together."]}}